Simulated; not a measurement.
{"formula": "Tl3Er2ScTe6", "space_group": "C2/m", "property": "effective masses", "method": {"name": "r²SCAN+rVV10 without spin–orbit coupling or phonons, as the bare bands' conductivity masses, averaged over each edge's carriers at 300 K", "program": "Our DFT code and BoltzTraP2 26.3.1", "known_error": "We have no test with 4f electrons in the core, and in our tests on two lead chalcogenides, of whose gaps spin–orbit coupling takes much, masses without it were about four times the measured ones or more."}, "notes": ["A carrier's mass is the harmonic mean over directions.", "The distance to the next band is the least at one k-point, among the states within 0.1 eV of the edge.", "Spin–orbit coupling on its heavy atoms can change the masses markedly.", "Real 4f levels, which are left out, can lie within the gap, and then take the place of a band edge.", "Coordinates of k are in the reciprocal axes of the conventional cell.", "The remaining notes are on the crystal's structure and ground state.", "Er is calculated as trivalent, with its 4f electrons held in the core, so their moment and levels are left out. Its PAW file is pslibrary's, regenerated with an added f projector that was set by agreement with VASP.", "Without spin–orbit coupling, a narrow gap in r²SCAN+rVV10 of a compound of Sb, Te, Hg or Tl can be too wide as well as too narrow.", "With spin–orbit coupling a gap in r²SCAN+rVV10 is usually too narrow, so it needn't be nearer the real one than the gap without.", "The ground state's values with spin–orbit coupling are our DFT code's without it, plus the changes that VASP finds in r²SCAN, since our DFT code can't add it with our PAW files that hold 4f electrons in the core."], "caution": "Some of these results are doubtful; see the notes after them.", "structure": {"cell": {"a": 7.49, "b": 12.966, "c": 8.452, "beta": 107.17}, "sites": [["Tl", "2a", 0, 0, 0], ["Tl", "4g", 0, 0.3296, 0], ["Er", "4h", 0, 0.1661, 0.5], ["Sc", "2d", 0, 0.5, 0.5], ["Te", "4i", 0.2464, 0, 0.7124], ["Te", "8j", 0.2318, 0.3378, 0.7091]], "relaxed_in": "r²SCAN+rVV10", "starting_structure": "a calculated one from the Alexandria database"}, "values": {"electron_mass_mₑ": 0.72, "electron_masses_by_direction_mₑ": {"along a": 0.45, "along b": 0.54, "normal to the ab plane": 12}, "electron_density_of_states_mass_mₑ": 3.7, "effective_density_of_conduction_states_at_300_K_per_cm3": 1.8e+20, "conduction_bottom_at": "near k = (0.54, 0.39, −0.36)", "distance_to_the_next_conduction_band_eV": 0.07, "hole_mass_mₑ": 0.21, "hole_masses_by_direction_mₑ": {"normal to the ab plane": 0.14, "along a": 0.28, "along b": 0.28}, "hole_density_of_states_mass_mₑ": 0.21, "effective_density_of_valence_states_at_300_K_per_cm3": 2.5e+18, "valence_top_at": "zone-boundary point k = (0, 0, 0.5)", "distance_to_the_next_valence_band_eV": 0.91}, "ground_state": {"method": "r²SCAN+rVV10", "program": "our DFT code", "energy_above_hull_meV_per_atom": 3, "magnetic_order_without_4f_moments": "none"}, "notes_on_the_results": {"notes": ["Spin–orbit coupling, which is left out, may take much of so narrow a gap or invert it, which would make these masses false.", "The remaining notes are on the crystal's structure and ground state.", "The ground state's band edges weren't searched for again with spin–orbit coupling, so its gap with that may be too wide."]}, "run_times": {"this_property": ["Our DFT code, r²SCAN+rVV10 single point with band energies, 6 runs (12 atoms, 63 k-points): from 20 s (bands at 55 k-points) to 74 s (bands at 244 k-points) on 16 vCPUs (Intel Xeon), summing to 5.2 min.", "Our DFT code, r²SCAN+rVV10 single point with band energies (12 atoms, 63 k-points, bands at 1 k-point): 44 s on 4 vCPUs (Intel Xeon).", "BoltzTraP2, band interpolation and Boltzmann transport (12 atoms, 4 bands, 677 irreducible k-points): 24 s on 4 vCPUs (Intel Xeon).", "Together these used 87 vCPU-minutes."]}}